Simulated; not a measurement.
{"material": "amorphous Be₀.₉Lu₀.₁O₀.₆₄N₀.₂₇ on GaN", "family": "amorphous insulators on GaN and silicon carbide", "design": {"channel": "GaN", "host": "Be", "guest": "Lu", "share": 0.1, "nitrogen": 0.3}, "what": "one periodic stack of amorphous Be₀.₉Lu₀.₁O₀.₆₄N₀.₂₇ and GaN(0001), with two interfaces", "formula": "Be72Ga120Lu8H18N144O57", "method": "Quenched from the melt with the learned potential PET-MAD, and partly relaxed in r²SCAN with the channel's inner planes held. The barriers use this stack's line-up, HSE06 edges for the channel, and dielectric-dependent PBE0 edges for the vibrating glass. The channel is two mirrored halves, whose backs are capped with hydrogen and face each other across a gap.", "check_against_measurements": {"summary": "Barriers for holes were compared with 18 photoemission values from three groups, mostly of simple oxides on GaN. A change of insulator within one group's values was 0.63 eV off, against 1.03 eV for predicting no change, but among the metal oxides alone it was hardly better than predicting no change. Barriers for electrons failed the same check (1.6 eV off, no better than no change), and oxynitrides, the interface's own dipole and the other properties are unchecked.", "properties": {"barrier for holes": {"bar": "missed, with an error in a change of 0.63 eV, where 0.5 was allowed and predicting no change gives 1.03", "least_change_taken_as_resolved": "0.65 eV"}}, "failed": {"barrier for electrons": "an error in a change of 1.63 eV, against a bar of 0.50 and 1.60 for predicting no change"}}, "known_limit": "Against 12 measured cases on GaN and SiC, ten of this method's conduction edges were within about 0.8 eV, as often high as low. MgO's was about 3 eV too low, and that of an oxide of Al and Ti 1.5 eV too high. So a change in the barrier for electrons between insulators was no better than predicting none.", "caveats": ["By our own rule, a cell is partly crystallised if its cations' strongest Bragg peak is over half a perfect crystal's. Glassy ones have 0.15 to 0.4 of it, and some lie between.", "The hybrid's gaps of these glasses can miss those of real films by about 2 eV either way. Silica's is 9.9 eV against a measured 8.9 (Afanas'ev and Stesmans, 2000), and MgO's barriers on GaN are 2.3 eV for holes and 0.1 for electrons, against a measured 1.2 and 2.8 (Supardan and colleagues, 2019)."], "quench_ps": 13.8, "partly_crystallised": false, "strongest_bragg_peak_of_the_cations": 0.158, "barriers_ev": {"electrons": 2.206, "holes": 0.372}, "r2scan_gap_at_one_k_point_ev": 1.217, "largest_force_left_ev_angstrom": 0.126, "structure_from_learned_potential": {"lattice_angstrom": [[9.567, 5.524, 0.0], [-9.567, 5.524, 0.0], [0.0, 0.0, 44.813]], "sites_fractional": [["Ga", 0.0023, 0.5016, 0.6251], ["Ga", 0.1656, 0.8325, 0.6246], ["Ga", 0.9981, 0.9922, 0.6226], ["Ga", 0.1667, 0.334, 0.6277], ["Ga", 0.3343, 0.6663, 0.6279], ["Ga", 0.3451, 0.17, 0.6231], ["Ga", 0.4982, 0.499, 0.622], ["Ga", 0.6685, 0.8411, 0.6278], ["Ga", 0.5051, 0.0089, 0.631], ["Ga", 0.6735, 0.3355, 0.6265], ["Ga", 0.8311, 0.6645, 0.6242], ["Ga", 0.8385, 0.1725, 0.6252], ["N", 0.1685, 0.6677, 0.6113], ["N", 0.3359, 0.998, 0.6124], ["N", 0.1698, 0.1651, 0.6136], ["N", 0.3309, 0.4991, 0.6111], ["N", 0.5018, 0.8382, 0.6147], ["N", 0.507, 0.3351, 0.6093], ["N", 0.6667, 0.6737, 0.6127], ["N", 0.8342, 0.0009, 0.6118], ["N", 0.6704, 0.1685, 0.6118], ["N", 0.8371, 0.5015, 0.6112], ["N", 0.9989, 0.8289, 0.6099], ["N", 0.0032, 0.336, 0.6112], ["Ga", 0.167, 0.6664, 0.5681], ["Ga", 0.3345, 0.9991, 0.5683], ["Ga", 0.1676, 0.1677, 0.5682], ["Ga", 0.332, 0.5001, 0.5679], ["Ga", 0.4999, 0.8343, 0.5696], ["Ga", 0.5016, 0.3334, 0.5668], ["Ga", 0.667, 0.6686, 0.568], ["Ga", 0.8323, 0.9999, 0.5678], ["Ga", 0.6664, 0.1666, 0.5686], ["Ga", 0.8337, 0.4993, 0.5678], ["Ga", 0.0003, 0.8323, 0.5669], ["Ga", 0.0004, 0.3338, 0.5679], ["N", 0.0, 0.5, 0.5539], ["N", 0.1667, 0.8333, 0.5539], ["N", 0.0, 0.0, 0.5539], ["N", 0.1667, 0.3333, 0.5539], ["N", 0.3333, 0.6667, 0.5539], ["N", 0.3333, 0.1667, 0.5539], ["N", 0.5, 0.5, 0.5539], ["N", 0.6667, 0.8333, 0.5539], ["N", 0.5, 0.0, 0.5539], ["N", 0.6667, 0.3333, 0.5539], ["N", 0.8333, 0.6667, 0.5539], ["N", 0.8333, 0.1667, 0.5539], ["Ga", 0.0, 0.5, 0.5102], ["Ga", 0.1667, 0.8333, 0.5102], ["Ga", 0.0, 0.0, 0.5102], ["Ga", 0.1667, 0.3333, 0.5102], ["Ga", 0.3333, 0.6667, 0.5102], ["Ga", 0.3333, 0.1667, 0.5102], ["Ga", 0.5, 0.5, 0.5102], ["Ga", 0.6667, 0.8333, 0.5102], ["Ga", 0.5, 0.0, 0.5102], ["Ga", 0.6667, 0.3333, 0.5102], ["Ga", 0.8333, 0.6667, 0.5102], ["Ga", 0.8333, 0.1667, 0.5102], ["N", 0.1667, 0.6667, 0.4959], ["N", 0.3333, 1.0, 0.4959], ["N", 0.1667, 0.1667, 0.4959], ["N", 0.3333, 0.5, 0.4959], ["N", 0.5, 0.8333, 0.4959], ["N", 0.5, 0.3333, 0.4959], ["N", 0.6667, 0.6667, 0.4959], ["N", 0.8333, 1.0, 0.4959], ["N", 0.6667, 0.1667, 0.4959], ["N", 0.8333, 0.5, 0.4959], ["N", 0.0, 0.8333, 0.4959], ["N", 1.0, 0.3333, 0.4959], ["Ga", 0.1667, 0.6667, 0.4522], ["Ga", 0.3333, 1.0, 0.4522], ["Ga", 0.1667, 0.1667, 0.4522], ["Ga", 0.3333, 0.5, 0.4522], ["Ga", 0.5, 0.8333, 0.4522], ["Ga", 0.5, 0.3333, 0.4522], ["Ga", 0.6667, 0.6667, 0.4522], ["Ga", 0.8333, 1.0, 0.4522], ["Ga", 0.6667, 0.1667, 0.4522], ["Ga", 0.8333, 0.5, 0.4522], ["Ga", 0.0, 0.8333, 0.4522], ["Ga", 1.0, 0.3333, 0.4522], ["N", 0.0, 0.5, 0.438], ["N", 0.1667, 0.8333, 0.438], ["N", 0.0, 0.0, 0.438], ["N", 0.1667, 0.3333, 0.438], ["N", 0.3333, 0.6667, 0.438], ["N", 0.3333, 0.1667, 0.438], ["N", 0.5, 0.5, 0.438], ["N", 0.6667, 0.8333, 0.438], ["N", 0.5, 0.0, 0.438], ["N", 0.6667, 0.3333, 0.438], ["N", 0.8333, 0.6667, 0.438], ["N", 0.8333, 0.1667, 0.438], ["Ga", 0.0, 0.5, 0.3943], ["Ga", 0.1667, 0.8333, 0.3943], ["Ga", 0.0, 0.0, 0.3943], ["Ga", 0.1667, 0.3333, 0.3943], ["Ga", 0.3333, 0.6667, 0.3943], ["Ga", 0.3333, 0.1667, 0.3943], ["Ga", 0.5, 0.5, 0.3943], ["Ga", 0.6667, 0.8333, 0.3943], ["Ga", 0.5, 0.0, 0.3943], ["Ga", 0.6667, 0.3333, 0.3943], ["Ga", 0.8333, 0.6667, 0.3943], ["Ga", 0.8333, 0.1667, 0.3943], ["N", 0.1667, 0.6667, 0.38], ["N", 0.3333, 1.0, 0.38], ["N", 0.1667, 0.1667, 0.38], ["N", 0.3333, 0.5, 0.38], ["N", 0.5, 0.8333, 0.38], ["N", 0.5, 0.3333, 0.38], ["N", 0.6667, 0.6667, 0.38], ["N", 0.8333, 1.0, 0.38], ["N", 0.6667, 0.1667, 0.38], ["N", 0.8333, 0.5, 0.38], ["N", 0.0, 0.8333, 0.38], ["N", 1.0, 0.3333, 0.38], ["H", 0.3333, 1.0, 0.3572], ["H", 0.1667, 0.1667, 0.3572], ["H", 0.3333, 0.5, 0.3572], ["H", 0.5, 0.8333, 0.3572], ["H", 0.6667, 0.6667, 0.3572], ["H", 0.6667, 0.1667, 0.3572], ["H", 0.8333, 0.5, 0.3572], ["H", 0.0, 0.8333, 0.3572], ["H", 1.0, 0.3333, 0.3572], ["Ga", 0.994, 0.5008, 0.998], ["Ga", 0.1679, 0.8407, 0.0002], ["Ga", 0.0043, 0.0123, 0.9993], ["Ga", 0.1676, 0.3372, 0.9977], ["Ga", 0.3322, 0.664, 0.0018], ["Ga", 0.3314, 0.1696, 0.003], ["Ga", 0.5012, 0.497, 0.9978], ["Ga", 0.6693, 0.8355, 0.0012], ["Ga", 0.4986, 0.9965, 0.9994], ["Ga", 0.6557, 0.3214, 0.9957], ["Ga", 0.8357, 0.6696, 0.0024], ["Ga", 0.8328, 0.1667, 0.0006], ["N", 0.1622, 0.6689, 0.0129], ["N", 0.3346, 0.0018, 0.0146], ["N", 0.1654, 0.1717, 0.0155], ["N", 0.336, 0.4998, 0.0145], ["N", 0.501, 0.8324, 0.0144], ["N", 0.5012, 0.3332, 0.0148], ["N", 0.666, 0.6656, 0.0134], ["N", 0.8349, 0.0026, 0.0153], ["N", 0.6646, 0.1631, 0.0138], ["N", 0.825, 0.4959, 0.0128], ["N", 0.0003, 0.8391, 0.0143], ["N", 0.9999, 0.3376, 0.0128], ["Ga", 0.1654, 0.6666, 0.0575], ["Ga", 0.3339, 0.0003, 0.0582], ["Ga", 0.1661, 0.1676, 0.0584], ["Ga", 0.3338, 0.4989, 0.0576], ["Ga", 0.5004, 0.8337, 0.0581], ["Ga", 0.5014, 0.3342, 0.0578], ["Ga", 0.6655, 0.6656, 0.0578], ["Ga", 0.8341, 0.0007, 0.0584], ["Ga", 0.6663, 0.1667, 0.0574], ["Ga", 0.8315, 0.498, 0.0571], ["Ga", 0.0005, 0.835, 0.0581], ["Ga", 0.0009, 0.3342, 0.0572], ["N", 0.0, 0.5, 0.0722], ["N", 0.1667, 0.8333, 0.0722], ["N", 0.0, 0.0, 0.0722], ["N", 0.1667, 0.3333, 0.0722], ["N", 0.3333, 0.6667, 0.0722], ["N", 0.3333, 0.1667, 0.0722], ["N", 0.5, 0.5, 0.0722], ["N", 0.6667, 0.8333, 0.0722], ["N", 0.5, 0.0, 0.0722], ["N", 0.6667, 0.3333, 0.0722], ["N", 0.8333, 0.6667, 0.0722], ["N", 0.8333, 0.1667, 0.0722], ["Ga", 0.0, 0.5, 0.1159], ["Ga", 0.1667, 0.8333, 0.1159], ["Ga", 0.0, 0.0, 0.1159], ["Ga", 0.1667, 0.3333, 0.1159], ["Ga", 0.3333, 0.6667, 0.1159], ["Ga", 0.3333, 0.1667, 0.1159], ["Ga", 0.5, 0.5, 0.1159], ["Ga", 0.6667, 0.8333, 0.1159], ["Ga", 0.5, 0.0, 0.1159], ["Ga", 0.6667, 0.3333, 0.1159], ["Ga", 0.8333, 0.6667, 0.1159], ["Ga", 0.8333, 0.1667, 0.1159], ["N", 0.1667, 0.6667, 0.1302], ["N", 0.3333, 1.0, 0.1302], ["N", 0.1667, 0.1667, 0.1302], ["N", 0.3333, 0.5, 0.1302], ["N", 0.5, 0.8333, 0.1302], ["N", 0.5, 0.3333, 0.1302], ["N", 0.6667, 0.6667, 0.1302], ["N", 0.8333, 1.0, 0.1302], ["N", 0.6667, 0.1667, 0.1302], ["N", 0.8333, 0.5, 0.1302], ["N", 0.0, 0.8333, 0.1302], ["N", 1.0, 0.3333, 0.1302], ["Ga", 0.1667, 0.6667, 0.1739], ["Ga", 0.3333, 1.0, 0.1739], ["Ga", 0.1667, 0.1667, 0.1739], ["Ga", 0.3333, 0.5, 0.1739], ["Ga", 0.5, 0.8333, 0.1739], ["Ga", 0.5, 0.3333, 0.1739], ["Ga", 0.6667, 0.6667, 0.1739], ["Ga", 0.8333, 1.0, 0.1739], ["Ga", 0.6667, 0.1667, 0.1739], ["Ga", 0.8333, 0.5, 0.1739], ["Ga", 0.0, 0.8333, 0.1739], ["Ga", 1.0, 0.3333, 0.1739], ["N", 0.0, 0.5, 0.1881], ["N", 0.1667, 0.8333, 0.1881], ["N", 0.0, 0.0, 0.1881], ["N", 0.1667, 0.3333, 0.1881], ["N", 0.3333, 0.6667, 0.1881], ["N", 0.3333, 0.1667, 0.1881], ["N", 0.5, 0.5, 0.1881], ["N", 0.6667, 0.8333, 0.1881], ["N", 0.5, 0.0, 0.1881], ["N", 0.6667, 0.3333, 0.1881], ["N", 0.8333, 0.6667, 0.1881], ["N", 0.8333, 0.1667, 0.1881], ["Ga", 0.0, 0.5, 0.2318], ["Ga", 0.1667, 0.8333, 0.2318], ["Ga", 0.0, 0.0, 0.2318], ["Ga", 0.1667, 0.3333, 0.2318], ["Ga", 0.3333, 0.6667, 0.2318], ["Ga", 0.3333, 0.1667, 0.2318], ["Ga", 0.5, 0.5, 0.2318], ["Ga", 0.6667, 0.8333, 0.2318], ["Ga", 0.5, 0.0, 0.2318], ["Ga", 0.6667, 0.3333, 0.2318], ["Ga", 0.8333, 0.6667, 0.2318], ["Ga", 0.8333, 0.1667, 0.2318], ["N", 0.1667, 0.6667, 0.2461], ["N", 0.3333, 1.0, 0.2461], ["N", 0.1667, 0.1667, 0.2461], ["N", 0.3333, 0.5, 0.2461], ["N", 0.5, 0.8333, 0.2461], ["N", 0.5, 0.3333, 0.2461], ["N", 0.6667, 0.6667, 0.2461], ["N", 0.8333, 1.0, 0.2461], ["N", 0.6667, 0.1667, 0.2461], ["N", 0.8333, 0.5, 0.2461], ["N", 0.0, 0.8333, 0.2461], ["N", 1.0, 0.3333, 0.2461], ["H", 0.3333, 1.0, 0.2689], ["H", 0.1667, 0.1667, 0.2689], ["H", 0.3333, 0.5, 0.2689], ["H", 0.5, 0.8333, 0.2689], ["H", 0.6667, 0.6667, 0.2689], ["H", 0.6667, 0.1667, 0.2689], ["H", 0.8333, 0.5, 0.2689], ["H", 0.0, 0.8333, 0.2689], ["H", 1.0, 0.3333, 0.2689], ["Be", 0.8877, 0.2016, 0.7887], ["N", 0.3584, 0.9525, 0.8117], ["Be", 0.9687, 0.7998, 0.6773], ["Be", 0.4482, 0.6142, 0.8631], ["O", 0.1598, 0.8899, 0.959], ["Be", 0.4871, 0.4853, 0.8192], ["Be", 0.5666, 0.101, 0.7324], ["O", 0.5143, 0.997, 0.7581], ["Be", 0.5014, 0.5581, 0.9265], ["Be", 0.9155, 0.8072, 0.7422], ["N", 0.1395, 0.6636, 0.8141], ["Be", 0.9862, 0.2488, 0.6916], ["Be", 0.1896, 0.8335, 0.8125], ["O", 0.708, 0.9142, 0.6752], ["Be", 0.3295, 0.6733, 0.8978], ["N", 0.8426, 0.6041, 0.8122], ["O", 0.8139, 0.836, 0.8169], ["O", 0.6715, 0.8537, 0.7378], ["O", 0.5441, 0.6742, 0.6951], ["O", 0.5217, 0.2035, 0.7171], ["Be", 0.7233, 0.5651, 0.7855], ["Lu", 0.5329, 0.604, 0.7484], ["O", 0.2604, 0.771, 0.7627], ["N", 0.6663, 0.4104, 0.7636], ["Be", 0.3859, 0.6408, 0.6966], ["N", 0.3392, 0.1358, 0.7711], ["Be", 0.6234, 0.9429, 0.7659], ["O", 0.3065, 0.7844, 0.9143], ["Be", 0.694, 0.147, 0.8279], ["Be", 0.2889, 0.11, 0.7373], ["O", 0.9807, 0.9578, 0.6646], ["N", 0.98, 0.347, 0.7213], ["O", 0.4615, 0.9607, 0.9587], ["O", 0.8329, 0.14, 0.9587], ["Be", 0.6538, 0.7681, 0.8062], ["N", 0.6281, 0.2768, 0.9541], ["N", 0.3069, 0.6488, 0.8618], ["O", 0.1277, 0.8053, 0.6659], ["O", 0.849, 0.1607, 0.6667], ["O", 0.868, 0.5594, 0.9095], ["Be", 0.6473, 0.8225, 0.7039], ["Be", 0.5258, 0.1038, 0.9364], ["Be", 0.7826, 0.5161, 0.6808], ["Be", 0.166, 0.4799, 0.673], ["N", 0.6044, 0.7606, 0.856], ["N", 0.9999, 0.02, 0.9545], ["Be", 0.3772, 0.8994, 0.7763], ["Be", 0.5709, 0.0443, 0.8809], ["Be", 0.3783, 0.0336, 0.846], ["Be", 0.2801, 0.037, 0.9472], ["O", 0.8492, 0.2229, 0.8232], ["Be", 0.7214, 0.767, 0.8882], ["Be", 0.1068, 0.1867, 0.9387], ["Be", 0.9436, 0.4403, 0.6996], ["O", 0.9615, 0.098, 0.7055], ["Be", 0.1254, 0.5103, 0.8098], ["N", 0.1434, 0.3247, 0.6704], ["O", 0.3718, 0.061, 0.9188], ["Lu", 0.1929, 0.3874, 0.7466], ["O", 0.0488, 0.2274, 0.7866], ["Be", 0.5165, 0.34, 0.6708], ["O", 0.8652, 0.5208, 0.7095], ["Be", 0.0163, 0.8817, 0.9546], ["O", 0.3127, 0.1771, 0.9612], ["Be", 0.7078, 0.313, 0.7817], ["O", 0.463, 0.3349, 0.8116], ["O", 0.8265, 0.936, 0.8827], ["Be", 0.9261, 0.6685, 0.8806], ["Be", 0.811, 0.5354, 0.7465], ["Be", 0.7445, 0.7518, 0.8455], ["O", 0.5724, 0.8391, 0.794], ["Be", 0.5384, 0.5384, 0.6895], ["Be", 0.9084, 0.5931, 0.9431], ["O", 0.1646, 0.7097, 0.7112], ["O", 0.1334, 0.1972, 0.9036], ["N", 0.1623, 0.1866, 0.8369], ["Lu", 0.2212, 0.3975, 0.8766], ["Be", 0.4115, 0.0861, 0.6886], ["Be", 0.6846, 0.0578, 0.6823], ["O", 0.5864, 0.4101, 0.9054], ["O", 0.9998, 0.798, 0.7131], ["Lu", 0.4525, 0.829, 0.8353], ["Be", 0.8304, 0.2152, 0.7387], ["Be", 0.94, 0.4922, 0.8856], ["N", 0.7889, 0.6725, 0.8697], ["N", 0.6738, 0.3594, 0.6684], ["Be", 0.5519, 0.2858, 0.8307], ["O", 0.8756, 0.7147, 0.9567], ["N", 0.9608, 0.9553, 0.7561], ["Be", 0.3676, 0.8051, 0.9459], ["O", 0.6694, 0.3944, 0.8514], ["Be", 0.165, 0.6441, 0.8511], ["Be", 0.5687, 0.3738, 0.9402], ["Be", 0.9387, 0.3199, 0.849], ["Be", 0.6327, 0.218, 0.6887], ["O", 0.3262, 0.6597, 0.9609], ["O", 0.5977, 0.6068, 0.7976], ["N", 0.2928, 0.6408, 0.6686], ["O", 0.5528, 0.4596, 0.7152], ["O", 0.3739, 0.4085, 0.7665], ["N", 0.1963, 0.3459, 0.9556], ["Be", 0.032, 0.0734, 0.7326], ["Be", 0.2843, 0.5149, 0.9434], ["N", 0.4965, 0.4624, 0.9555], ["Be", 0.1665, 0.6774, 0.6768], ["Be", 0.3437, 0.2834, 0.8416], ["O", 0.9821, 0.5894, 0.7555], ["Be", 0.9828, 0.6204, 0.8271], ["O", 0.6677, 0.6712, 0.9177], ["Be", 0.8733, 0.0163, 0.6776], ["N", 0.3348, 0.5991, 0.7301], ["Be", 0.2673, 0.6944, 0.7346], ["Be", 0.9109, 0.7724, 0.8103], ["Lu", 0.1236, 0.0669, 0.7919], ["O", 0.8375, 0.3051, 0.7695], ["Be", 0.1642, 0.8549, 0.7029], ["Be", 0.7484, 0.7424, 0.9466], ["O", 0.0721, 0.8709, 0.8116], ["Be", 0.4364, 0.1012, 0.793], ["N", 0.5346, 0.0548, 0.672], ["O", 0.3773, 0.1891, 0.6658], ["Be", 0.7079, 0.9287, 0.8634], ["N", 0.3664, 0.5552, 0.9107], ["O", 0.6035, 0.1991, 0.8078], ["Be", 0.1031, 0.2714, 0.8191], ["O", 0.7191, 0.8517, 0.9605], ["O", 0.7053, 0.1434, 0.7146], ["O", 0.8349, 0.6628, 0.6657], ["Be", 0.8185, 0.9569, 0.754], ["Lu", 0.0523, 0.0341, 0.8728], ["Be", 0.3303, 0.1021, 0.8885], ["Lu", 0.1744, 0.1521, 0.6824], ["O", 0.6304, 0.115, 0.9095], ["Be", 0.0081, 0.6572, 0.7232], ["Be", 0.3361, 0.329, 0.9552], ["Be", 0.3037, 0.9074, 0.8982], ["O", 0.9521, 0.4959, 0.9571], ["O", 0.0283, 0.5054, 0.6685], ["O", 0.4869, 0.4572, 0.6614], ["Lu", 0.8086, 0.2824, 0.9313], ["O", 0.2704, 0.011, 0.7085], ["O", 0.4156, 0.9539, 0.8704], ["O", 0.6517, 0.0298, 0.8525], ["O", 0.1901, 0.9568, 0.882], ["Be", 0.5529, 0.333, 0.8758], ["Be", 0.845, 0.0053, 0.9544], ["Be", 0.4115, 0.3022, 0.7788], ["N", 0.4195, 0.1928, 0.8594], ["Be", 0.7637, 0.5491, 0.8435], ["Be", 0.7123, 0.5632, 0.9002], ["O", 0.1931, 0.1805, 0.7293], ["O", 0.0941, 0.3976, 0.8346], ["O", 0.114, 0.488, 0.7759], ["O", 0.9225, 0.3468, 0.8833], ["Be", 0.5758, 0.3547, 0.7335], ["N", 0.0135, 0.6159, 0.8629], ["Be", 0.9737, 0.4352, 0.7555], ["N", 0.4053, 0.4589, 0.8502], ["O", 0.7899, 0.0722, 0.7659], ["O", 0.7894, 0.667, 0.7526], ["Be", 0.1249, 0.6462, 0.7769]]}, "structure_after_r2scan": {"lattice_angstrom": [[9.567, 5.524, 0.0], [-9.567, 5.524, 0.0], [0.0, 0.0, 44.813]], "sites_fractional": [["Ga", 0.0019, 0.5003, 0.6255], ["Ga", 0.1653, 0.8314, 0.6249], ["Ga", 0.9977, 0.9912, 0.6231], ["Ga", 0.1662, 0.3329, 0.6284], ["Ga", 0.3338, 0.665, 0.6284], ["Ga", 0.3462, 0.1705, 0.6244], ["Ga", 0.4978, 0.4971, 0.6219], ["Ga", 0.668, 0.8395, 0.6282], ["Ga", 0.5048, 0.0075, 0.6313], ["Ga", 0.6711, 0.3341, 0.6273], ["Ga", 0.8307, 0.6633, 0.6245], ["Ga", 0.8376, 0.171, 0.6256], ["N", 0.1679, 0.6668, 0.6115], ["N", 0.3352, 0.998, 0.6128], ["N", 0.1699, 0.1642, 0.6138], ["N", 0.3302, 0.498, 0.6112], ["N", 0.5016, 0.8367, 0.6147], ["N", 0.5063, 0.3334, 0.6093], ["N", 0.6666, 0.6724, 0.6126], ["N", 0.8339, 0.9999, 0.612], ["N", 0.6701, 0.1677, 0.612], ["N", 0.8364, 0.5001, 0.6114], ["N", 0.9986, 0.828, 0.6101], ["N", 0.0027, 0.3348, 0.6115], ["Ga", 0.1669, 0.6663, 0.5683], ["Ga", 0.3345, 0.9994, 0.5687], ["Ga", 0.168, 0.1678, 0.5687], ["Ga", 0.3316, 0.4999, 0.5682], ["Ga", 0.4999, 0.8342, 0.5698], ["Ga", 0.5015, 0.3329, 0.567], ["Ga", 0.667, 0.6687, 0.5682], ["Ga", 0.8322, 0.9998, 0.5681], ["Ga", 0.6664, 0.1667, 0.5689], ["Ga", 0.8336, 0.4991, 0.5681], ["Ga", 0.0002, 0.8321, 0.5672], ["Ga", 0.0004, 0.3337, 0.5682], ["N", 0.0, 0.5, 0.5539], ["N", 0.1667, 0.8333, 0.5539], ["N", 0.0, 0.0, 0.5539], ["N", 0.1667, 0.3333, 0.5539], ["N", 0.3333, 0.6667, 0.5539], ["N", 0.3333, 0.1667, 0.5539], ["N", 0.5, 0.5, 0.5539], ["N", 0.6667, 0.8333, 0.5539], ["N", 0.5, 0.0, 0.5539], ["N", 0.6667, 0.3333, 0.5539], ["N", 0.8333, 0.6667, 0.5539], ["N", 0.8333, 0.1667, 0.5539], ["Ga", 0.0, 0.5, 0.5102], ["Ga", 0.1667, 0.8333, 0.5102], ["Ga", 0.0, 0.0, 0.5102], ["Ga", 0.1667, 0.3333, 0.5102], ["Ga", 0.3333, 0.6667, 0.5102], ["Ga", 0.3333, 0.1667, 0.5102], ["Ga", 0.5, 0.5, 0.5102], ["Ga", 0.6667, 0.8333, 0.5102], ["Ga", 0.5, 0.0, 0.5102], ["Ga", 0.6667, 0.3333, 0.5102], ["Ga", 0.8333, 0.6667, 0.5102], ["Ga", 0.8333, 0.1667, 0.5102], ["N", 0.1667, 0.6667, 0.4959], ["N", 0.3333, 1.0, 0.4959], ["N", 0.1667, 0.1667, 0.4959], ["N", 0.3333, 0.5, 0.4959], ["N", 0.5, 0.8333, 0.4959], ["N", 0.5, 0.3333, 0.4959], ["N", 0.6667, 0.6667, 0.4959], ["N", 0.8333, 1.0, 0.4959], ["N", 0.6667, 0.1667, 0.4959], ["N", 0.8333, 0.5, 0.4959], ["N", 0.0, 0.8333, 0.4959], ["N", 1.0, 0.3333, 0.4959], ["Ga", 0.1667, 0.6667, 0.4522], ["Ga", 0.3333, 1.0, 0.4522], ["Ga", 0.1667, 0.1667, 0.4522], ["Ga", 0.3333, 0.5, 0.4522], ["Ga", 0.5, 0.8333, 0.4522], ["Ga", 0.5, 0.3333, 0.4522], ["Ga", 0.6667, 0.6667, 0.4522], ["Ga", 0.8333, 1.0, 0.4522], ["Ga", 0.6667, 0.1667, 0.4522], ["Ga", 0.8333, 0.5, 0.4522], ["Ga", 0.0, 0.8333, 0.4522], ["Ga", 1.0, 0.3333, 0.4522], ["N", 0.0, 0.5, 0.438], ["N", 0.1667, 0.8333, 0.438], ["N", 0.0, 0.0, 0.438], ["N", 0.1667, 0.3333, 0.438], ["N", 0.3333, 0.6667, 0.438], ["N", 0.3333, 0.1667, 0.438], ["N", 0.5, 0.5, 0.438], ["N", 0.6667, 0.8333, 0.438], ["N", 0.5, 0.0, 0.438], ["N", 0.6667, 0.3333, 0.438], ["N", 0.8333, 0.6667, 0.438], ["N", 0.8333, 0.1667, 0.438], ["Ga", 0.0, 0.5, 0.3943], ["Ga", 0.1667, 0.8333, 0.3943], ["Ga", 0.0, 0.0, 0.3943], ["Ga", 0.1667, 0.3333, 0.3943], ["Ga", 0.3333, 0.6667, 0.3943], ["Ga", 0.3333, 0.1667, 0.3943], ["Ga", 0.5, 0.5, 0.3943], ["Ga", 0.6667, 0.8333, 0.3943], ["Ga", 0.5, 0.0, 0.3943], ["Ga", 0.6667, 0.3333, 0.3943], ["Ga", 0.8333, 0.6667, 0.3943], ["Ga", 0.8333, 0.1667, 0.3943], ["N", 0.1667, 0.6667, 0.38], ["N", 0.3333, 1.0, 0.38], ["N", 0.1667, 0.1667, 0.38], ["N", 0.3333, 0.5, 0.38], ["N", 0.5, 0.8333, 0.38], ["N", 0.5, 0.3333, 0.38], ["N", 0.6667, 0.6667, 0.38], ["N", 0.8333, 1.0, 0.38], ["N", 0.6667, 0.1667, 0.38], ["N", 0.8333, 0.5, 0.38], ["N", 0.0, 0.8333, 0.38], ["N", 1.0, 0.3333, 0.38], ["H", 0.3333, 1.0, 0.3572], ["H", 0.1667, 0.1667, 0.3572], ["H", 0.3333, 0.5, 0.3572], ["H", 0.5, 0.8333, 0.3572], ["H", 0.6667, 0.6667, 0.3572], ["H", 0.6667, 0.1667, 0.3572], ["H", 0.8333, 0.5, 0.3572], ["H", 0.0, 0.8333, 0.3572], ["H", 1.0, 0.3333, 0.3572], ["Ga", 0.9931, 0.4998, 0.9979], ["Ga", 0.1676, 0.8401, 0.0002], ["Ga", 0.0036, 0.0117, 0.9994], ["Ga", 0.1673, 0.3368, 0.998], ["Ga", 0.3318, 0.6631, 0.0019], ["Ga", 0.3311, 0.1688, 0.003], ["Ga", 0.5002, 0.4956, 0.998], ["Ga", 0.6686, 0.8348, 0.0013], ["Ga", 0.4981, 0.9957, 0.9994], ["Ga", 0.6548, 0.3202, 0.9957], ["Ga", 0.8356, 0.669, 0.0024], ["Ga", 0.8322, 0.1661, 0.0005], ["N", 0.1618, 0.6683, 0.013], ["N", 0.3344, 0.0014, 0.0147], ["N", 0.1652, 0.1709, 0.0157], ["N", 0.3356, 0.4994, 0.0148], ["N", 0.5006, 0.8317, 0.0145], ["N", 0.5007, 0.3322, 0.015], ["N", 0.6659, 0.6652, 0.0135], ["N", 0.8342, 0.0021, 0.0154], ["N", 0.6643, 0.1622, 0.0138], ["N", 0.8248, 0.4957, 0.013], ["N", 0.0001, 0.8386, 0.0144], ["N", 0.9991, 0.3368, 0.0129], ["Ga", 0.1651, 0.6665, 0.0573], ["Ga", 0.3339, 0.0003, 0.0581], ["Ga", 0.166, 0.1676, 0.0583], ["Ga", 0.3338, 0.4989, 0.0577], ["Ga", 0.5004, 0.8337, 0.058], ["Ga", 0.5013, 0.334, 0.0577], ["Ga", 0.6655, 0.6655, 0.0577], ["Ga", 0.8341, 0.0008, 0.0583], ["Ga", 0.6662, 0.1666, 0.0573], ["Ga", 0.8314, 0.498, 0.057], ["Ga", 0.0004, 0.8349, 0.058], ["Ga", 0.0006, 0.3341, 0.057], ["N", 0.0, 0.5, 0.0722], ["N", 0.1667, 0.8333, 0.0722], ["N", 0.0, 0.0, 0.0722], ["N", 0.1667, 0.3333, 0.0722], ["N", 0.3333, 0.6667, 0.0722], ["N", 0.3333, 0.1667, 0.0722], ["N", 0.5, 0.5, 0.0722], ["N", 0.6667, 0.8333, 0.0722], ["N", 0.5, 0.0, 0.0722], ["N", 0.6667, 0.3333, 0.0722], ["N", 0.8333, 0.6667, 0.0722], ["N", 0.8333, 0.1667, 0.0722], ["Ga", 0.0, 0.5, 0.1159], ["Ga", 0.1667, 0.8333, 0.1159], ["Ga", 0.0, 0.0, 0.1159], ["Ga", 0.1667, 0.3333, 0.1159], ["Ga", 0.3333, 0.6667, 0.1159], ["Ga", 0.3333, 0.1667, 0.1159], ["Ga", 0.5, 0.5, 0.1159], ["Ga", 0.6667, 0.8333, 0.1159], ["Ga", 0.5, 0.0, 0.1159], ["Ga", 0.6667, 0.3333, 0.1159], ["Ga", 0.8333, 0.6667, 0.1159], ["Ga", 0.8333, 0.1667, 0.1159], ["N", 0.1667, 0.6667, 0.1302], ["N", 0.3333, 1.0, 0.1302], ["N", 0.1667, 0.1667, 0.1302], ["N", 0.3333, 0.5, 0.1302], ["N", 0.5, 0.8333, 0.1302], ["N", 0.5, 0.3333, 0.1302], ["N", 0.6667, 0.6667, 0.1302], ["N", 0.8333, 1.0, 0.1302], ["N", 0.6667, 0.1667, 0.1302], ["N", 0.8333, 0.5, 0.1302], ["N", 0.0, 0.8333, 0.1302], ["N", 1.0, 0.3333, 0.1302], ["Ga", 0.1667, 0.6667, 0.1739], ["Ga", 0.3333, 1.0, 0.1739], ["Ga", 0.1667, 0.1667, 0.1739], ["Ga", 0.3333, 0.5, 0.1739], ["Ga", 0.5, 0.8333, 0.1739], ["Ga", 0.5, 0.3333, 0.1739], ["Ga", 0.6667, 0.6667, 0.1739], ["Ga", 0.8333, 1.0, 0.1739], ["Ga", 0.6667, 0.1667, 0.1739], ["Ga", 0.8333, 0.5, 0.1739], ["Ga", 0.0, 0.8333, 0.1739], ["Ga", 1.0, 0.3333, 0.1739], ["N", 0.0, 0.5, 0.1881], ["N", 0.1667, 0.8333, 0.1881], ["N", 0.0, 0.0, 0.1881], ["N", 0.1667, 0.3333, 0.1881], ["N", 0.3333, 0.6667, 0.1881], ["N", 0.3333, 0.1667, 0.1881], ["N", 0.5, 0.5, 0.1881], ["N", 0.6667, 0.8333, 0.1881], ["N", 0.5, 0.0, 0.1881], ["N", 0.6667, 0.3333, 0.1881], ["N", 0.8333, 0.6667, 0.1881], ["N", 0.8333, 0.1667, 0.1881], ["Ga", 0.0, 0.5, 0.2318], ["Ga", 0.1667, 0.8333, 0.2318], ["Ga", 0.0, 0.0, 0.2318], ["Ga", 0.1667, 0.3333, 0.2318], ["Ga", 0.3333, 0.6667, 0.2318], ["Ga", 0.3333, 0.1667, 0.2318], ["Ga", 0.5, 0.5, 0.2318], ["Ga", 0.6667, 0.8333, 0.2318], ["Ga", 0.5, 0.0, 0.2318], ["Ga", 0.6667, 0.3333, 0.2318], ["Ga", 0.8333, 0.6667, 0.2318], ["Ga", 0.8333, 0.1667, 0.2318], ["N", 0.1667, 0.6667, 0.2461], ["N", 0.3333, 1.0, 0.2461], ["N", 0.1667, 0.1667, 0.2461], ["N", 0.3333, 0.5, 0.2461], ["N", 0.5, 0.8333, 0.2461], ["N", 0.5, 0.3333, 0.2461], ["N", 0.6667, 0.6667, 0.2461], ["N", 0.8333, 1.0, 0.2461], ["N", 0.6667, 0.1667, 0.2461], ["N", 0.8333, 0.5, 0.2461], ["N", 0.0, 0.8333, 0.2461], ["N", 1.0, 0.3333, 0.2461], ["H", 0.3333, 1.0, 0.2689], ["H", 0.1667, 0.1667, 0.2689], ["H", 0.3333, 0.5, 0.2689], ["H", 0.5, 0.8333, 0.2689], ["H", 0.6667, 0.6667, 0.2689], ["H", 0.6667, 0.1667, 0.2689], ["H", 0.8333, 0.5, 0.2689], ["H", 0.0, 0.8333, 0.2689], ["H", 1.0, 0.3333, 0.2689], ["Be", 0.883, 0.1968, 0.7889], ["N", 0.354, 0.947, 0.8121], ["Be", 0.967, 0.7966, 0.6776], ["Be", 0.4451, 0.6087, 0.8654], ["O", 0.1581, 0.889, 0.9593], ["Be", 0.4822, 0.4798, 0.8194], ["Be", 0.563, 0.091, 0.7322], ["O", 0.5103, 0.9901, 0.7583], ["Be", 0.4989, 0.5542, 0.9265], ["Be", 0.9081, 0.8013, 0.742], ["N", 0.1336, 0.6595, 0.8144], ["Be", 0.9816, 0.2442, 0.6923], ["Be", 0.1836, 0.8292, 0.8129], ["O", 0.7054, 0.9089, 0.6758], ["Be", 0.3225, 0.6679, 0.8982], ["N", 0.8357, 0.5989, 0.812], ["O", 0.8037, 0.8285, 0.8176], ["O", 0.6667, 0.8477, 0.7385], ["O", 0.5419, 0.6688, 0.6962], ["O", 0.5208, 0.1948, 0.7171], ["Be", 0.717, 0.5579, 0.7857], ["Lu", 0.5279, 0.5929, 0.7483], ["O", 0.2559, 0.765, 0.7628], ["N", 0.6593, 0.4049, 0.7632], ["Be", 0.383, 0.6368, 0.697], ["N", 0.3358, 0.1297, 0.7715], ["Be", 0.6189, 0.9372, 0.7665], ["O", 0.301, 0.7799, 0.915], ["Be", 0.688, 0.1396, 0.8279], ["Be", 0.282, 0.1012, 0.7381], ["O", 0.9789, 0.9558, 0.6649], ["N", 0.9752, 0.3424, 0.7214], ["O", 0.4596, 0.9571, 0.959], ["O", 0.8314, 0.1384, 0.9588], ["Be", 0.6518, 0.7634, 0.8042], ["N", 0.625, 0.2736, 0.9543], ["N", 0.2961, 0.6406, 0.8627], ["O", 0.125, 0.802, 0.6662], ["O", 0.8463, 0.1556, 0.6669], ["O", 0.8604, 0.553, 0.9098], ["Be", 0.645, 0.8179, 0.7047], ["Be", 0.5219, 0.0989, 0.9364], ["Be", 0.7822, 0.5132, 0.6807], ["Be", 0.1638, 0.4772, 0.6738], ["N", 0.5976, 0.7574, 0.8595], ["N", 0.9984, 0.0181, 0.9552], ["Be", 0.3724, 0.8942, 0.7766], ["Be", 0.5635, 0.0401, 0.881], ["Be", 0.375, 0.0284, 0.8457], ["Be", 0.2771, 0.0355, 0.9471], ["O", 0.8437, 0.2144, 0.8235], ["Be", 0.7141, 0.7639, 0.8886], ["Be", 0.1041, 0.1846, 0.9392], ["Be", 0.9396, 0.4361, 0.6997], ["O", 0.957, 0.0936, 0.7062], ["Be", 0.1198, 0.5065, 0.81], ["N", 0.1404, 0.3218, 0.6711], ["O", 0.3704, 0.0593, 0.9192], ["Lu", 0.1864, 0.381, 0.7473], ["O", 0.0441, 0.2231, 0.7869], ["Be", 0.5159, 0.3439, 0.675], ["O", 0.8622, 0.5174, 0.7096], ["Be", 0.0147, 0.8796, 0.9547], ["O", 0.3112, 0.1751, 0.9615], ["Be", 0.702, 0.3079, 0.7818], ["O", 0.4584, 0.3299, 0.812], ["O", 0.8216, 0.9343, 0.8845], ["Be", 0.917, 0.6617, 0.8804], ["Be", 0.8041, 0.5303, 0.7459], ["Be", 0.7307, 0.7428, 0.846], ["O", 0.5684, 0.8346, 0.7946], ["Be", 0.5324, 0.5333, 0.6891], ["Be", 0.9041, 0.5889, 0.943], ["O", 0.1599, 0.7041, 0.7114], ["O", 0.1282, 0.1955, 0.9044], ["N", 0.158, 0.1846, 0.8378], ["Lu", 0.2168, 0.3929, 0.8761], ["Be", 0.4089, 0.0826, 0.6892], ["Be", 0.6816, 0.0529, 0.6827], ["O", 0.5784, 0.4058, 0.9056], ["O", 0.9967, 0.7944, 0.7134], ["Lu", 0.4451, 0.8199, 0.8362], ["Be", 0.8261, 0.2098, 0.739], ["Be", 0.9317, 0.4864, 0.8853], ["N", 0.7807, 0.6663, 0.8698], ["N", 0.6722, 0.3561, 0.669], ["Be", 0.5478, 0.2805, 0.8309], ["O", 0.8738, 0.7123, 0.9571], ["N", 0.9552, 0.9485, 0.7567], ["Be", 0.3665, 0.8021, 0.946], ["O", 0.6649, 0.3889, 0.8518], ["Be", 0.1562, 0.6379, 0.8514], ["Be", 0.5641, 0.3691, 0.9403], ["Be", 0.9325, 0.3143, 0.849], ["Be", 0.6293, 0.213, 0.6885], ["O", 0.3266, 0.6576, 0.9612], ["O", 0.5909, 0.6012, 0.7974], ["N", 0.2911, 0.639, 0.669], ["O", 0.5372, 0.4362, 0.7123], ["O", 0.3688, 0.4011, 0.7664], ["N", 0.1954, 0.3444, 0.9562], ["Be", 0.0271, 0.0671, 0.7332], ["Be", 0.2847, 0.513, 0.9435], ["N", 0.4945, 0.4599, 0.9561], ["Be", 0.1633, 0.674, 0.6771], ["Be", 0.3404, 0.2795, 0.8417], ["O", 0.976, 0.5853, 0.7557], ["Be", 0.9761, 0.6166, 0.827], ["O", 0.6651, 0.6674, 0.9183], ["Be", 0.8707, 0.0134, 0.6781], ["N", 0.3294, 0.5919, 0.7302], ["Be", 0.2623, 0.6886, 0.7348], ["Be", 0.9037, 0.768, 0.811], ["Lu", 0.12, 0.0631, 0.7927], ["O", 0.8324, 0.3009, 0.7697], ["Be", 0.1611, 0.8503, 0.7034], ["Be", 0.7456, 0.7391, 0.9468], ["O", 0.0657, 0.8673, 0.8129], ["Be", 0.4324, 0.0957, 0.7934], ["N", 0.5316, 0.0496, 0.6724], ["O", 0.3763, 0.1882, 0.6671], ["Be", 0.7026, 0.9264, 0.865], ["N", 0.3649, 0.5528, 0.9108], ["O", 0.5996, 0.1947, 0.808], ["Be", 0.0967, 0.2669, 0.8194], ["O", 0.7181, 0.8496, 0.9608], ["O", 0.7025, 0.1345, 0.7148], ["O", 0.8334, 0.6602, 0.6659], ["Be", 0.8137, 0.9522, 0.7542], ["Lu", 0.0463, 0.031, 0.8737], ["Be", 0.3261, 0.0962, 0.8886], ["Lu", 0.1718, 0.1494, 0.6832], ["O", 0.6251, 0.1088, 0.9099], ["Be", 0.0037, 0.6528, 0.7235], ["Be", 0.334, 0.3261, 0.9553], ["Be", 0.2966, 0.9017, 0.8986], ["O", 0.9494, 0.4931, 0.9574], ["O", 0.0264, 0.5028, 0.6688], ["O", 0.4838, 0.4554, 0.6609], ["Lu", 0.8045, 0.2779, 0.9306], ["O", 0.2681, 0.0049, 0.7093], ["O", 0.4081, 0.9482, 0.8708], ["O", 0.6453, 0.0259, 0.8532], ["O", 0.1826, 0.9528, 0.8841], ["Be", 0.5472, 0.3293, 0.8758], ["Be", 0.843, 0.0031, 0.9543], ["Be", 0.4072, 0.296, 0.7792], ["N", 0.4155, 0.1868, 0.8596], ["Be", 0.7588, 0.5434, 0.8436], ["Be", 0.7053, 0.559, 0.9001], ["O", 0.1879, 0.1737, 0.73], ["O", 0.0868, 0.393, 0.8347], ["O", 0.1085, 0.484, 0.776], ["O", 0.9147, 0.341, 0.8833], ["Be", 0.5683, 0.3426, 0.7334], ["N", 0.0046, 0.6101, 0.8629], ["Be", 0.9682, 0.4314, 0.7557], ["N", 0.4038, 0.4553, 0.8508], ["O", 0.7858, 0.067, 0.7664], ["O", 0.7793, 0.6601, 0.7511], ["Be", 0.1196, 0.642, 0.7772]]}, "definitions": "The barrier for holes is the channel's valence edge less the insulator's, and that for electrons is the insulator's conduction edge less the channel's. By our own rule, the glass's valence edge passes over one filled level for every 20 anions, which in oxides usually puts it 0.2 to 0.7 eV under the highest, and with nitrogen can put it further. Its conduction edge passes over up to as many empty levels that are spread over fewer than ten atoms.", "run_times": ["r²SCAN and HSE06 on the channel's crystal (4 atoms): 11 s on 16 vCPUs (Intel Xeon).", "melt, quench and vibrations of the glass with PET-MAD, 6 runs (153 atoms): 3,536 to 4,282 s each on 4 vCPUs (AMD EPYC).", "r²SCAN relaxation of the glass in the DFT code, 6 runs (153 atoms): 124 to 313 s each on 16 vCPUs (AMD EPYC, Intel Xeon).", "levels of the glass in the DFT code, once with HSE06 and twice with dielectric-dependent PBE0, 6 runs (153 atoms): 223 to 587 s each on 16 vCPUs (AMD EPYC).", "melt and quench of the insulator on the channel with PET-MAD, 10 runs (329 atoms): 925 to 2,318 s each on 16 vCPUs (AMD EPYC, Intel Xeon).", "r²SCAN relaxation of the stack in the DFT code, 10 runs (419 atoms): 372 to 817 s each on 16 vCPUs (AMD EPYC)."]}